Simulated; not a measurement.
{"formula": "Co4Ni8Rh", "space_group": "C2/m", "property": "Bader charges", "method": {"name": "r²SCAN, with Bader's analysis of the density", "program": "our DFT code", "known_error": "In our tests on over 100 crystals, our DFT code's and VASP's mean charges of an element differed by 0.01 e in the median, and by about 0.3 e at most, in perchlorates, where our DFT code's match a calculation with all the electrons."}, "notes": ["Sites are numbered by element in the order of the structure's list, and are given only where an element's atoms differ by 0.05 e or more.", "A Bader charge is not an oxidation state: in a salt it's usually smaller, and in an alloy it also counts how the atoms share the space.", "Our own script averages the atoms' charges, and gives any maximum of the density on a bond between two like atoms of a non-metal or metalloid to those atoms.", "Electrons between the atoms, as in an electride, count as an atom's unless the density has a maximum there.", "The remaining notes are on the crystal's structure and ground state.", "r²SCAN puts the magnetic metals Cr, Fe and Co too low in energy beside many of their compounds, so one that has been made can seem unstable, most of all where that element is among its competing phases.", "r²SCAN can give a metal moments that are too large, or that the real one lacks, and can choose the wrong order."], "caution": "The crystal's structure or ground state is in some doubt; see the notes after the results.", "values": {"mean_charges_e": {"Co": 0.21, "Ni": -0.06, "Rh": -0.38}, "charges_of_unlike_sites_e": {"Co1": 0.16, "Co2": 0.26, "Ni1": -0.05, "Ni2": -0.08, "Ni3": 0.0, "Ni4": -0.1}, "mean_basin_volumes_Å3": {"Co": 10.4, "Ni": 10.7, "Rh": 14.3}}, "structure": {"cell": {"a": 7.916, "b": 3.471, "c": 10.355, "beta": 94.21}, "sites": [["Co", "4i", 0.1565, 0, 0.5368], ["Co", "4i", 0.3845, 0, 0.8399], ["Ni", "4i", 0.0806, 0, 0.7649], ["Ni", "4i", 0.2294, 0, 0.3115], ["Ni", "4i", 0.3047, 0, 0.0817], ["Ni", "4i", 0.4624, 0, 0.6139], ["Rh", "2a", 0, 0, 0]], "relaxed_in": "r²SCAN", "starting_structure": "a calculated one from the Alexandria database"}, "ground_state": {"method": "r²SCAN", "program": "our DFT code", "energy_above_hull_meV_per_atom": 24, "magnetic_order": "ferromagnetic"}, "notes_on_the_results": {"notes": ["The remaining notes are on the crystal's structure and ground state.", "The ground state leaves out spin–orbit coupling, which is strong on Rh, and can change or remove the moments, and with them the order and any gap."]}, "run_times": {"this_property": ["Our DFT code, r²SCAN single point with Bader charges (13 atoms, 768 k-points, spin-polarised): 1.9 min on 16 vCPUs (AMD EPYC)."]}}